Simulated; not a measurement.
{"material": "amorphous B₆₀Al₄₀ oxide", "nominal_atomic_percent": {"Al": 16.0, "B": 24.0, "O": 60.0}, "how_its_cells_were_made": "The learned potential PET-MAD-S 1.6 cooled 6 melts of about 100 atoms (starting temperature 3100 to 3600 K) at 84 to 99 K/ps, with its pressure corrected to DFT's, to 45% of their starting temperature, and then to 300 K in a few ps. VASP, in r²SCAN+rVV10 without spin, then relaxed each glass's atoms and volume at 0 K. Springs kept the hot anions from pairing. So fast a quench leaves more disorder than a real glass has, and the composition may really crystallise or unmix.", "cell": "Number 6 of 6. One cell's values scatter about the glass's.", "atoms_in_the_cell": {"Al": 16, "B": 24, "O": 60}, "structure": {"method": "A learned potential's quench, last relaxed in r²SCAN+rVV10 by our DFT code.", "cubic_cell_side_angstrom": 10.138, "positions_angstrom": {"Al": [[5.84, 9.72, 1.34], [9.46, 5.45, 0.27], [6.25, 1.71, 0.21], [6.38, 1.71, 6.29], [9.38, 5.47, 7.23], [6.97, 6.0, 5.69], [4.03, 8.63, 6.91], [1.7, 1.06, 5.51], [8.7, 7.93, 2.13], [7.95, 1.66, 3.01], [3.11, 7.99, 4.37], [0.1, 7.73, 9.3], [3.53, 1.96, 1.61], [3.74, 7.85, 9.58], [5.42, 7.49, 2.31], [4.51, 4.7, 0.35]], "B": [[2.12, 4.76, 7.1], [7.03, 8.5, 6.8], [9.6, 6.71, 4.6], [3.74, 2.83, 4.23], [2.11, 4.41, 1.69], [9.09, 2.57, 9.99], [7.23, 4.3, 3.32], [4.52, 5.78, 7.61], [0.34, 0.49, 9.27], [0.33, 3.11, 6.73], [0.09, 3.04, 1.77], [2.0, 10.05, 2.85], [6.83, 5.29, 8.66], [3.95, 5.76, 2.77], [9.13, 0.97, 5.8], [2.12, 6.29, 0.16], [9.86, 0.02, 3.58], [6.16, 0.11, 8.42], [9.57, 8.85, 6.91], [1.28, 7.16, 6.25], [5.23, 9.8, 4.39], [7.13, 4.02, 0.68], [4.98, 4.23, 5.78], [2.51, 0.08, 8.14]], "O": [[7.43, 3.07, 3.84], [3.33, 4.97, 7.64], [6.94, 0.98, 1.79], [5.79, 3.5, 0.55], [2.46, 8.8, 3.01], [4.69, 1.04, 0.71], [6.7, 7.74, 5.77], [1.82, 7.54, 9.8], [1.05, 0.28, 3.96], [9.86, 6.02, 8.81], [9.41, 3.74, 7.2], [3.98, 4.06, 4.91], [2.24, 0.84, 1.95], [6.58, 10.07, 9.69], [2.62, 7.66, 6.07], [5.26, 9.33, 3.1], [5.98, 9.2, 7.46], [5.18, 5.58, 6.3], [7.48, 5.62, 7.52], [0.68, 7.26, 4.94], [9.7, 1.61, 9.34], [8.87, 0.7, 4.31], [2.51, 0.18, 6.79], [5.0, 5.67, 1.86], [0.43, 7.94, 7.29], [5.84, 1.36, 8.01], [8.05, 1.33, 6.5], [9.46, 2.06, 2.17], [3.44, 6.08, 10.12], [3.51, 9.34, 8.55], [9.38, 7.17, 0.7], [7.61, 4.47, 1.92], [4.39, 7.18, 7.96], [1.67, 0.72, 8.98], [1.65, 3.47, 6.99], [4.22, 6.84, 3.61], [1.18, 3.55, 2.34], [1.3, 5.41, 0.78], [7.56, 5.07, 9.84], [2.73, 5.24, 2.68], [4.33, 9.07, 5.19], [5.45, 5.21, 8.77], [6.99, 8.14, 1.86], [9.93, 9.43, 9.38], [7.76, 2.73, 10.1], [9.56, 9.39, 2.55], [5.91, 0.69, 4.92], [6.77, 5.33, 4.07], [4.27, 2.67, 3.01], [2.99, 1.9, 4.83], [4.71, 8.3, 0.83], [3.09, 3.63, 0.86], [1.2, 5.75, 6.72], [9.83, 3.63, 0.47], [0.21, 1.99, 5.89], [5.86, 3.34, 6.22], [8.29, 8.58, 7.34], [9.92, 9.93, 6.2], [9.08, 6.8, 3.39], [8.87, 6.08, 5.63]]}}, "density": {"method": "The volume that VASP's r²SCAN+rVV10 gave after the learned potential's quench.", "known_error": "It was 4% from the measured density (root mean square) in 45 oxide glasses and dense films.", "g_per_cm3": 2.63}, "thermal_conductivity": {"method": "Calculated by the harmonic theory of Allen and Feldman, in r²SCAN+rVV10 without spin, by our plane-wave PAW DFT code. That relaxed the cell's atoms again at its volume, to 0.003 eV/Å, and found its force constants by perturbation theory, at 500 eV and Γ. They were interpolated to 4×4×4 wavevectors, with the long-ranged forces of the Born charges. A mode's diffusivity sums its couplings to the others by the heat flux, and we gave that sum's delta function a Gaussian's standard deviation of 1.8 meV, which is four spacings of the lower half of the modes. The modes have Bose–Einstein statistics, and the structure is frozen at every temperature. Anharmonicity, the long free paths of sound waves, any electrons' heat and a film's interfaces are left out.", "known_error": "It usually reads low, and it failed its check on films. For about 55 bulk oxide glasses at room temperature, it gave a median 0.8 of the measured value, and 0.65 to 1.1 for eight in ten. About a quarter of those were measured as diffusivities, which we multiplied by our own heat capacities. For 19 oxide and nitride films the median was 0.8 too, but that range was 0.5 to 1.6, and it predicted the changes between one laboratory's films no better than assuming none. In–Zn and In–Ga–Zn oxides read 0.45 to 0.75, and no oxide of Hf or Zr could be checked. Other temperatures are nearly unchecked, and the cold values can be much lower still, as Si₃N₄'s was at 100 K.", "at_300_k_w_per_m_k": 0.992, "along_x_y_and_z_at_300_k_w_per_m_k": [1.01, 1.01, 0.961], "by_temperature_w_per_m_k": {"100 K": 0.434, "150 K": 0.636, "200 K": 0.789, "250 K": 0.904, "300 K": 0.992, "400 K": 1.11, "500 K": 1.19, "600 K": 1.24}}, "dielectric_response": {"method": "Perturbation theory in r²SCAN+rVV10 by our DFT code, on a shifted 2×2×2 mesh, with the ions' part from the harmonic modes at Γ. One soft mode can dominate that part in a cell.", "known_error": "These weren't themselves checked against measurements. In 356 oxide cells both constants were a median 2% above those of a method in VASP, whose static constant erred by about 25% against measured oxides. That one was 1.6 to 1.8 times too high for five of nine films with much La or Zr, and only 0.4 to 0.6 of the four highest measured constants, those of Nb₂O₅, SrTa₂O₆, LaLuO₃ and a bismuth borate.", "electronic_dielectric_constant": 2.57, "static_dielectric_constant": 7.49, "mean_born_charges_e": {"Al": 2.9, "B": 2.27, "O": -1.68}}, "run_times": ["r²SCAN+rVV10 relaxation, perturbation theory with a field and Allen–Feldman sums in our DFT code (100 atoms): 286 s on 16 vCPUs (AMD EPYC)."]}